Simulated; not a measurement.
{"formula": "TaSi2", "space_group": "I4/mmm", "property": "optical response and colour of a metal", "method": {"name": "r²SCAN", "program": "dft", "known_error": "In our tests on 21 metals, its reflectance near 633 nm missed the measured one by 4 percentage points in the median, but by 19 to 28 in copper, TiN and AuAl₂, and in an earlier test by 38 in VN."}, "notes": ["The spectrum is that of independent particles, without local fields or spin–orbit coupling. The free electrons' damping isn't calculated, but taken as 0.1 eV. The transitions between bands are smeared by 0.1 eV, and their lifetimes, which would smooth peaks and dips, are left out.", "A reflectance is a flat surface's at normal incidence, and the colour is that of its mirror reflection in daylight. They and ε are means over polarisations. The film is free-standing and has that mean ε, and the sunlight is AM1.5G. The sphere is far smaller than the wavelength, and a value for a range is a mean over photon energy.", "The lowest plasmon is taken as the first energy at which ε₁ rises through zero with an ε₂ under 2, or under 5 if that zero is sharp. The strongest peak of energy loss can lie far higher. Over 8 eV ε₁ often grazes zero, so the plasmon can be many eV wide, and another zero could have counted. Its energy hasn't been tested against measurement."], "caution": "The crystal's structure or ground state is in some doubt; see the notes after the results.", "values": {"unscreened_plasma_energy_of_free_electrons_eV": 5.85, "least_unscreened_plasma_energy_over_polarisations_eV": 5.04, "polarisation_of_plasmon_and_onset": "across c", "lowest_plasmon_eV": 20.82, "interband_onset_eV": null, "reflectance_percent": {"450 nm": 44, "550 nm": 47, "633 nm": 48, "650 nm": 47}, "permittivity_at_633_nm": {"ε1": 9.8, "ε2": 20}, "interband_ε2": {"0.5 eV": 5.6, "0.75 eV": 12, "1 eV": 15, "1.25 eV": 18, "1.5 eV": 18, "2 eV": 20, "3 eV": 17, "5 eV": 22}, "colour_CIELAB": {"L*": 74, "a*": 1, "b*": 3, "C*": 3}, "sunlight_absorbed_by_an_opaque_piece_percent": 47, "daylight_through_a_10_nm_film_percent": 23, "width_of_hyperbolic_range_eV": 0.0, "absorption_of_a_small_sphere_in_water_um2_per_um3": {"400 to 700 nm": 10, "700 to 1350 nm": 6.5}, "mean_interband_ε2_from_800_to_2500_nm": 14}, "measured": ["Measured on TaSi2 (P6222): plasma energy 2.6 eV (optical).", "Measured on TaSi2 (P6222): plasma energy 2.6 eV (Drude fit to optical constants)."], "structure": {"cell": {"a": 3.267, "c": 8.153}, "sites": [["Ta", "2a", 0, 0, 0], ["Si", "4e", 0, 0, 0.3317]], "relaxed_in": "r²SCAN", "starting_structure": "a calculated one from the Alexandria database"}, "ground_state": {"method": "r²SCAN", "program": "dft", "energy_above_hull_meV_per_atom": 82, "magnetic_order": "none"}, "notes_on_the_results": {"notes": ["The free electrons' plasma energy is 5.85 eV (6.2 across c and 5.0 along c). The plasmon is given for light polarised across c, where the crystal conducts best. That polarisation's ε₁ first rises through zero at 1.40 eV, but with an ε₂ of 17 that is too damped to count as a plasmon. The lowest zero that is sharp, or has little loss, is the plasmon at 20.82 eV.", "Up to 8 eV, the mean ε₂ of the transitions between bands has local peaks of 21 at 2.0 eV and 22 at 5.1 eV. For light polarised across c, the ε₂ of the transitions between bands is already over 1 at 0.3 eV, the lowest energy that is looked at, so no onset is given. A clear window, in which it stays under 1 just above the plasmon, is looked for only where the plasmon lies under 5 eV.", "At 633 nm, by axis, ε is 7.3 + 15i across c and 15 + 30i along c. Depending on the polarisation, it reflects 44% across c and 56% along c, a contrast of 11 points by the unrounded values.", "The absorption of a small sphere of it in water has no strong, clear peak between 0.5 and 5 eV, but rises to 22 μm² per μm³ by 5 eV. The sphere's plasmon needs ε₁ near −3.5 and a small ε₂.", "From 0.83 eV to 1.40 eV, ε₁ is negative for one polarisation and positive for another, and that is the widest of several such stretches. But to count as hyperbolic it has to be larger in size than ε₂ in both, and no such range is 0.05 eV wide. Within that stretch it comes nearest at 1.01 eV, where ε is −12 + 18i across c and 13 + 18i along c.", "The remaining notes are on the crystal's structure and ground state.", "The crystal lies 82 meV per atom above another structure of this formula, a measured one (COD 1532207) in space group P6_422."]}, "run_times": {"this_property": ["r²SCAN single point with independent-particle optics (3 atoms, 1,600 k-points, 20 empty bands): 3.4 min on 4 vCPUs (AMD EPYC)."]}}